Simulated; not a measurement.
{"series": "Ions by the loss of H from InHₙ(OH2), in the gas", "what_changes": "the number of H ligands, n", "about": "These values are gathered from the members' own records, and the series may have further members that aren't given here. A pair of members is compared in the methods that have both. The methods disagree on it if two put it in opposite orders, each by more than any stated margin, and it's otherwise too close to tell if one is within that margin. Signs are counted likewise. A percentage is null where the mean size is within the margin. Agreement between methods doesn't show that they're right.", "quantities": [{"quantity": "the threshold at 0 K of dissociative attachment, with the electron on what is lost, in eV"}, {"quantity": "the threshold at 0 K of dissociative ionisation, in eV", "methods_and_checks": ["A threshold is the least energy that an electron has to bring for the parts at rest, with no barrier or resonance calculated, and a negative one means that the step gives out energy. Single points in PySCF, in a triple-zeta basis with diffuse functions (quadruple zeta for CCSD(T)), on ωB97X-D3(BJ) structures, with a shared spin–orbit shift and, unless the value is vertical, zero-point energy. A member may never have been made. Each ion has the lowest form that any start reached. Other isomers weren't searched for, and may lie lower. The check that follows covers only the members that are marked as within it. On 16 measured thresholds of dissociative ionisation (of halomethanes, three hydrides and three carbonyls), ωB97M-V is off by a mean of 0.25 eV (2.1%), which passes the limit of 3% that was set beforehand, as do its trends."], "members": [{"member": "e⁻ + InH(OH2) → In(OH2)⁺ + H + 2 e⁻", "ωB97M-V": 7.65, "PBE0-D3(BJ)": 7.58, "r²SCAN-D4": 7.71, "B2GP-PLYP-D3(BJ)": 7.48, "CCSD(T)": 7.62}, {"member": "e⁻ + InH2(OH2) → InH(OH2)⁺ + H + 2 e⁻", "ωB97M-V": 8.75, "PBE0-D3(BJ)": 8.62, "r²SCAN-D4": 8.72, "B2GP-PLYP-D3(BJ)": 8.56, "CCSD(T)": 8.71}, {"member": "e⁻ + InH3(OH2) → InH2(OH2)⁺ + H + 2 e⁻", "ωB97M-V": 8.89, "PBE0-D3(BJ)": 8.79, "r²SCAN-D4": 8.88, "B2GP-PLYP-D3(BJ)": 8.76, "CCSD(T)": 8.9}], "agreement": {"margin": 0.05, "all methods": {"on_each_member's_sign": {"agree": 3, "disagree": 0}, "on_each_pair's_order": {"agree": 3, "disagree": 0}}, "PBE0-D3(BJ) against ωB97M-V": {"on_each_member's_sign": {"agree": 3, "disagree": 0}, "on_each_pair's_order": {"agree": 3, "disagree": 0}, "mean_difference": -0.1, "mean_absolute_difference_as_percent_of_the_mean_size": 1.2, "mean_absolute_difference_in_changes_between_members_as_percent_of_their_mean_size": 4.8}, "r²SCAN-D4 against ωB97M-V": {"on_each_member's_sign": {"agree": 3, "disagree": 0}, "on_each_pair's_order": {"agree": 3, "disagree": 0}, "mean_difference": 0.00667, "mean_absolute_difference_as_percent_of_the_mean_size": 0.4, "mean_absolute_difference_in_changes_between_members_as_percent_of_their_mean_size": 7.3}, "B2GP-PLYP-D3(BJ) against ωB97M-V": {"on_each_member's_sign": {"agree": 3, "disagree": 0}, "on_each_pair's_order": {"agree": 3, "disagree": 0}, "mean_difference": -0.163, "mean_absolute_difference_in_changes_between_members_as_percent_of_their_mean_size": 4.8}, "CCSD(T) against ωB97M-V": {"on_each_member's_sign": {"agree": 3, "disagree": 0}, "on_each_pair's_order": {"agree": 3, "disagree": 0}, "mean_difference": -0.02, "mean_absolute_difference_as_percent_of_the_mean_size": 0.3, "mean_absolute_difference_in_changes_between_members_as_percent_of_their_mean_size": 4.0}}}, {"quantity": "the threshold at 0 K of dissociative attachment, with the electron on what remains, in eV"}]}